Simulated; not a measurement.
{"material": "amorphous Zr₈₃Ba₁₇ oxide", "nominal_atomic_percent": {"Ba": 6.01, "O": 64.66, "Zr": 29.33}, "how_its_cells_were_made": "The learned potential PET-MAD-S 1.6 cooled 6 melts of about 99 atoms (starting temperature 3700 to 4200 K) at 82 to 91 K/ps, with its pressure corrected to DFT's, to 45% of their starting temperature, and then to 300 K in a few ps. VASP, in r²SCAN+rVV10 without spin, then relaxed each glass's atoms and volume at 0 K. Springs kept the hot anions from pairing. So fast a quench leaves more disorder than a real glass has, and the composition may really crystallise or unmix.", "cell": "Number 4 of 6. One cell's values scatter about the glass's.", "atoms_in_the_cell": {"Ba": 6, "O": 64, "Zr": 29}, "structure": {"method": "A learned potential's quench, last relaxed in r²SCAN+rVV10 by our DFT code.", "cubic_cell_side_angstrom": 11.079, "positions_angstrom": {"Ba": [[0.4, 9.71, 8.87], [10.05, 0.01, 5.56], [2.18, 1.14, 3.51], [8.13, 5.75, 9.05], [6.81, 2.92, 6.81], [7.98, 8.81, 3.54]], "O": [[8.13, 3.31, 4.48], [5.44, 8.72, 3.24], [2.3, 4.84, 9.04], [4.77, 4.49, 0.38], [7.51, 5.93, 2.77], [8.94, 10.97, 8.0], [3.84, 0.6, 1.59], [4.19, 9.73, 7.2], [1.27, 7.85, 6.94], [9.74, 7.0, 4.53], [5.62, 4.96, 8.14], [1.16, 10.99, 0.21], [5.49, 9.2, 0.12], [2.85, 1.66, 8.86], [7.09, 9.95, 5.93], [9.45, 2.39, 6.86], [3.64, 10.22, 4.57], [7.39, 4.71, 0.17], [11.07, 6.2, 8.48], [7.62, 7.82, 0.97], [6.3, 10.16, 9.06], [1.73, 8.07, 4.19], [3.51, 5.2, 6.31], [5.48, 6.8, 10.35], [10.79, 7.86, 2.19], [10.35, 4.56, 3.56], [9.5, 8.64, 6.94], [4.13, 7.63, 5.5], [5.4, 1.84, 10.31], [0.52, 8.04, 10.81], [0.65, 5.67, 5.57], [2.64, 5.64, 3.64], [0.21, 3.82, 10.63], [0.33, 10.59, 2.72], [9.16, 5.19, 6.46], [0.94, 5.37, 1.69], [6.24, 2.61, 1.77], [8.93, 0.56, 3.29], [5.23, 1.04, 7.18], [0.5, 2.02, 5.24], [9.44, 9.91, 0.83], [2.61, 3.1, 0.38], [0.39, 1.45, 8.52], [4.59, 6.29, 2.23], [2.73, 6.19, 11.05], [3.5, 9.97, 9.65], [5.78, 4.72, 5.1], [1.0, 3.76, 7.07], [8.63, 8.61, 9.7], [0.37, 2.28, 1.78], [9.91, 5.85, 0.18], [7.95, 0.79, 10.45], [10.29, 1.42, 10.68], [3.72, 3.35, 2.77], [6.33, 7.77, 7.92], [1.56, 10.87, 6.51], [6.05, 1.19, 4.46], [6.8, 10.78, 1.73], [3.04, 8.88, 1.91], [7.07, 6.86, 5.58], [3.71, 6.97, 8.29], [8.81, 2.57, 1.51], [8.08, 3.13, 9.18], [3.28, 2.49, 5.61]], "Zr": [[3.01, 5.01, 1.62], [5.3, 10.8, 5.66], [3.92, 4.12, 4.67], [0.81, 5.78, 10.36], [3.7, 7.65, 3.53], [5.36, 6.41, 6.61], [4.92, 10.0, 1.8], [4.22, 5.32, 9.63], [1.15, 9.31, 1.39], [9.41, 1.61, 8.83], [10.54, 3.67, 5.7], [7.76, 9.29, 7.75], [10.4, 3.96, 1.51], [10.32, 6.91, 6.51], [10.11, 0.66, 1.55], [7.32, 2.66, 11.02], [2.6, 9.18, 6.03], [4.39, 2.37, 0.96], [1.81, 1.9, 7.0], [9.6, 7.81, 0.47], [1.93, 5.8, 7.32], [7.44, 9.99, 10.97], [1.19, 1.93, 10.47], [7.45, 1.89, 3.24], [4.5, 0.47, 8.94], [4.83, 8.49, 9.26], [6.34, 6.12, 1.11], [7.99, 5.42, 4.56], [0.48, 6.43, 3.56]]}}, "density": {"method": "The volume that VASP's r²SCAN+rVV10 gave after the learned potential's quench.", "known_error": "It was 4% from the measured density (root mean square) in 45 oxide glasses and dense films.", "g_per_cm3": 5.49}, "thermal_conductivity": {"method": "Calculated by the harmonic theory of Allen and Feldman, in r²SCAN+rVV10 without spin, by our plane-wave PAW DFT code. That relaxed the cell's atoms again at its volume, to 0.003 eV/Å, and found its force constants by perturbation theory, at 500 eV and Γ. They were interpolated to 4×4×4 wavevectors, with the long-ranged forces of the Born charges. A mode's diffusivity sums its couplings to the others by the heat flux, and we gave that sum's delta function a Gaussian's standard deviation of 1.1 meV, which is four spacings of the lower half of the modes. The modes have Bose–Einstein statistics, and the structure is frozen at every temperature. Anharmonicity, the long free paths of sound waves, any electrons' heat and a film's interfaces are left out.", "known_error": "It usually reads low, and it failed its check on films. For about 55 bulk oxide glasses at room temperature, it gave a median 0.8 of the measured value, and 0.65 to 1.1 for eight in ten. About a quarter of those were measured as diffusivities, which we multiplied by our own heat capacities. For 19 oxide and nitride films the median was 0.8 too, but that range was 0.5 to 1.6, and it predicted the changes between one laboratory's films no better than assuming none. In–Zn and In–Ga–Zn oxides read 0.45 to 0.75, and no oxide of Hf or Zr could be checked. Other temperatures are nearly unchecked, and the cold values can be much lower still, as Si₃N₄'s was at 100 K.", "at_300_k_w_per_m_k": 0.888, "along_x_y_and_z_at_300_k_w_per_m_k": [0.861, 0.881, 0.922], "by_temperature_w_per_m_k": {"100 K": 0.453, "150 K": 0.628, "200 K": 0.749, "250 K": 0.831, "300 K": 0.888, "400 K": 0.956, "500 K": 0.993, "600 K": 1.02}}, "dielectric_response": {"method": "Perturbation theory in r²SCAN+rVV10 by our DFT code, on a shifted 2×2×2 mesh, with the ions' part from the harmonic modes at Γ. One soft mode can dominate that part in a cell.", "known_error": "These weren't themselves checked against measurements. In 356 oxide cells both constants were a median 2% above those of a method in VASP, whose static constant erred by about 25% against measured oxides. That one was 1.6 to 1.8 times too high for five of nine films with much La or Zr, and only 0.4 to 0.6 of the four highest measured constants, those of Nb₂O₅, SrTa₂O₆, LaLuO₃ and a bismuth borate.", "electronic_dielectric_constant": 4.44, "static_dielectric_constant": 23.0, "mean_born_charges_e": {"Ba": 2.82, "O": -2.58, "Zr": 5.11}}, "run_times": ["r²SCAN+rVV10 relaxation, perturbation theory with a field and Allen–Feldman sums in our DFT code (99 atoms): 582 s on 16 vCPUs (AMD EPYC)."]}